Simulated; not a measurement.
{"material": "amorphous Al₅₆Hf₄₄ oxynitride with 13% N", "nominal_atomic_percent": {"Al": 21.41, "Hf": 16.83, "N": 8.03, "O": 53.73}, "how_its_cells_were_made": "The learned potential PET-MAD-S 1.6 cooled 6 melts of about 101 atoms (starting temperature 3900 to 4400 K) at 87 to 97 K/ps, with its pressure corrected to DFT's, to 45% of their starting temperature, and then to 300 K in a few ps. VASP, in r²SCAN+rVV10 without spin, then relaxed each glass's atoms and volume at 0 K. Springs kept the hot anions from pairing. So fast a quench leaves more disorder than a real glass has, and the composition may really crystallise or unmix.", "cell": "Number 5 of 6. One cell's values scatter about the glass's.", "atoms_in_the_cell": {"Al": 22, "Hf": 17, "N": 8, "O": 55}, "structure": {"method": "A learned potential's quench, last relaxed in r²SCAN+rVV10 by our DFT code.", "cubic_cell_side_angstrom": 10.595, "positions_angstrom": {"Al": [[3.59, 7.16, 5.9], [5.52, 5.33, 4.98], [1.56, 9.36, 1.2], [7.09, 10.48, 0.15], [10.47, 0.81, 2.67], [4.8, 8.7, 0.29], [2.5, 1.81, 1.36], [1.43, 6.75, 2.4], [8.35, 2.89, 3.18], [6.76, 6.63, 9.83], [6.89, 4.71, 1.72], [4.8, 3.24, 3.4], [1.72, 2.06, 4.16], [4.07, 2.07, 5.86], [7.26, 8.69, 7.34], [1.85, 4.71, 4.62], [8.06, 8.16, 4.47], [0.35, 3.18, 9.88], [5.4, 9.75, 5.74], [2.61, 1.97, 8.75], [5.32, 2.25, 0.59], [2.62, 5.45, 10.44]], "Hf": [[0.52, 7.02, 6.33], [10.4, 6.17, 10.01], [2.13, 10.15, 6.29], [8.36, 5.68, 7.21], [4.72, 6.48, 2.28], [9.68, 10.42, 5.78], [9.03, 8.4, 1.3], [7.17, 2.9, 5.8], [2.3, 8.68, 9.1], [4.92, 4.42, 7.99], [7.84, 3.11, 9.33], [7.08, 0.38, 3.05], [3.64, 9.65, 3.42], [5.41, 0.8, 8.38], [10.36, 2.76, 6.66], [9.9, 10.59, 8.98], [9.29, 5.46, 4.17]], "N": [[6.67, 2.33, 3.78], [0.65, 5.72, 3.66], [3.73, 8.96, 5.41], [7.25, 5.09, 5.61], [2.98, 0.92, 4.88], [0.75, 9.54, 9.9], [5.64, 4.81, 3.05], [0.41, 0.68, 7.15]], "O": [[5.54, 10.01, 10.05], [8.48, 4.46, 2.42], [0.25, 0.87, 4.38], [3.02, 3.57, 3.88], [3.88, 4.64, 9.59], [8.55, 6.97, 10.54], [8.6, 9.69, 10.25], [3.08, 8.85, 0.28], [2.13, 8.35, 2.75], [5.14, 7.37, 9.86], [3.62, 2.72, 7.45], [9.09, 7.21, 5.58], [8.64, 3.62, 7.47], [9.64, 1.91, 9.68], [10.16, 5.13, 6.15], [9.42, 4.39, 9.82], [4.85, 8.5, 2.08], [8.56, 1.46, 6.19], [5.78, 9.57, 7.54], [5.51, 10.24, 3.97], [3.06, 0.15, 8.12], [6.29, 1.0, 1.31], [4.4, 6.61, 4.3], [4.09, 2.54, 1.82], [8.49, 9.84, 4.15], [8.49, 7.22, 3.06], [2.23, 8.05, 7.18], [1.06, 3.11, 8.23], [6.64, 3.45, 0.46], [2.22, 5.98, 5.8], [1.84, 6.75, 9.57], [7.41, 7.23, 8.18], [2.91, 6.0, 1.54], [1.1, 4.6, 0.09], [0.56, 8.95, 5.56], [4.33, 1.86, 9.78], [7.18, 1.15, 9.39], [10.53, 9.84, 1.89], [4.72, 5.94, 6.69], [6.37, 6.19, 1.0], [1.12, 2.13, 2.44], [1.17, 3.24, 5.35], [2.63, 0.13, 1.89], [9.12, 3.37, 4.67], [6.25, 2.81, 7.83], [0.28, 7.28, 1.16], [1.77, 2.02, 10.36], [10.17, 6.75, 8.1], [6.76, 8.48, 5.6], [8.89, 1.45, 2.38], [7.35, 9.42, 1.7], [6.79, 5.01, 8.87], [8.79, 9.59, 7.45], [5.04, 3.53, 5.41], [5.44, 0.98, 6.24]]}}, "density": {"method": "The volume that VASP's r²SCAN+rVV10 gave after the learned potential's quench.", "known_error": "It was 4% from the measured density (root mean square) in 45 oxide glasses and dense films.", "g_per_cm3": 6.45}, "thermal_conductivity": {"method": "Calculated by the harmonic theory of Allen and Feldman, in r²SCAN+rVV10 without spin, by our plane-wave PAW DFT code. That relaxed the cell's atoms again at its volume, to 0.003 eV/Å, and found its force constants by perturbation theory, at 500 eV and Γ. They were interpolated to 4×4×4 wavevectors, with the long-ranged forces of the Born charges. A mode's diffusivity sums its couplings to the others by the heat flux, and we gave that sum's delta function a Gaussian's standard deviation of 1.3 meV, which is four spacings of the lower half of the modes. The modes have Bose–Einstein statistics, and the structure is frozen at every temperature. Anharmonicity, the long free paths of sound waves, any electrons' heat and a film's interfaces are left out.", "known_error": "It usually reads low, and it failed its check on films. For about 55 bulk oxide glasses at room temperature, it gave a median 0.8 of the measured value, and 0.65 to 1.1 for eight in ten. About a quarter of those were measured as diffusivities, which we multiplied by our own heat capacities. For 19 oxide and nitride films the median was 0.8 too, but that range was 0.5 to 1.6, and it predicted the changes between one laboratory's films no better than assuming none. In–Zn and In–Ga–Zn oxides read 0.45 to 0.75, and no oxide of Hf or Zr could be checked. Other temperatures are nearly unchecked, and the cold values can be much lower still, as Si₃N₄'s was at 100 K.", "at_300_k_w_per_m_k": 0.883, "along_x_y_and_z_at_300_k_w_per_m_k": [0.892, 0.922, 0.836], "by_temperature_w_per_m_k": {"100 K": 0.361, "150 K": 0.541, "200 K": 0.687, "250 K": 0.799, "300 K": 0.883, "400 K": 0.993, "500 K": 1.06, "600 K": 1.1}}, "dielectric_response": {"method": "Perturbation theory in r²SCAN+rVV10 by our DFT code, on a shifted 2×2×2 mesh, with the ions' part from the harmonic modes at Γ. One soft mode can dominate that part in a cell.", "known_error": "These weren't themselves checked against measurements. In 356 oxide cells both constants were a median 2% above those of a method in VASP, whose static constant erred by about 25% against measured oxides. That one was 1.6 to 1.8 times too high for five of nine films with much La or Zr, and only 0.4 to 0.6 of the four highest measured constants, those of Nb₂O₅, SrTa₂O₆, LaLuO₃ and a bismuth borate.", "electronic_dielectric_constant": 3.84, "static_dielectric_constant": 13.2, "mean_born_charges_e": {"Al": 2.9, "Hf": 4.58, "N": -2.66, "O": -2.19}}, "run_times": ["r²SCAN+rVV10 relaxation, perturbation theory with a field and Allen–Feldman sums in our DFT code (102 atoms): 578 s on 16 vCPUs (AMD EPYC)."]}